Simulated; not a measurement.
{"formula": "CaLaCu2", "space_group": "P6_3/mmc", "property": "optical response and colour of a metal", "method": {"name": "r²SCAN", "program": "dft", "known_error": "In our tests on 21 metals, its reflectance near 633 nm missed the measured one by 4 percentage points in the median, but by 19 to 28 in copper, TiN and AuAl₂, and in an earlier test by 38 in VN."}, "notes": ["The spectrum is that of independent particles, without local fields or spin–orbit coupling. The free electrons' damping isn't calculated, but taken as 0.1 eV. The transitions between bands are smeared by 0.1 eV, and their lifetimes, which would smooth peaks and dips, are left out.", "A reflectance is a flat surface's at normal incidence, and the colour is that of its mirror reflection in daylight. They and ε are means over polarisations. The film is free-standing and has that mean ε, and the sunlight is AM1.5G. The sphere is far smaller than the wavelength, and a value for a range is a mean over photon energy. The dip is the lowest clear local minimum from 390 to 750 nm, and its place is only rough.", "r²SCAN puts the filled d bands of Cu too high, so any transitions from them begin too low, in a true metal by some tenths of an eV. r²SCAN misplaces the f levels of La, so the transitions from or to them are unreliable.", "The lowest plasmon is taken as the first energy at which ε₁ rises through zero with an ε₂ under 2, or under 5 if that zero is sharp. The strongest peak of energy loss can lie far higher. Over 8 eV ε₁ often grazes zero, so the plasmon can be many eV wide, and another zero could have counted. Its energy hasn't been tested against measurement."], "caution": "The crystal's structure or ground state is in some doubt; see the notes after the results.", "values": {"unscreened_plasma_energy_of_free_electrons_eV": 3.63, "least_unscreened_plasma_energy_over_polarisations_eV": 3.39, "polarisation_of_plasmon_and_onset": "along c", "lowest_plasmon_eV": 10.87, "interband_onset_eV": null, "reflectance_percent": {"450 nm": 45, "550 nm": 50, "633 nm": 59, "650 nm": 60}, "permittivity_at_633_nm": {"ε1": -6.9, "ε2": 12}, "dip_in_reflectance": {"wavelength_nm": 490, "reflectance_percent": 41}, "interband_ε2": {"0.5 eV": 40, "0.75 eV": 23, "1 eV": 28, "1.25 eV": 26, "1.5 eV": 24, "2 eV": 11, "3 eV": 8.2, "5 eV": 6.4}, "plasmonic_quality_−ε1/ε2_at_633_nm": 0.56, "colour_CIELAB": {"L*": 76, "a*": 7, "b*": 7, "C*": 10}, "sunlight_absorbed_by_an_opaque_piece_percent": 43, "daylight_through_a_10_nm_film_percent": 41, "width_of_hyperbolic_range_eV": 0.0, "absorption_of_a_small_sphere_in_water_um2_per_um3": {"400 to 700 nm": 26, "700 to 1350 nm": 6.2}, "mean_interband_ε2_from_800_to_2500_nm": 27}, "structure": {"cell": {"a": 5.046, "c": 8.516}, "sites": [["Ca", "2a", 0, 0, 0], ["La", "2c", "1/3", "2/3", 0.25], ["Cu", "4f", "1/3", "2/3", 0.6058]], "relaxed_in": "r²SCAN", "starting_structure": "a guess, made by putting other elements into another crystal's structure, and relaxing or resizing it with learned potentials"}, "ground_state": {"method": "r²SCAN", "program": "dft", "energy_above_hull_meV_per_atom": 55, "magnetic_order": "none"}, "notes_on_the_results": {"notes": ["The free electrons' plasma energy is 3.63 eV (3.4 across c and 4.1 along c). The plasmon is given for light polarised along c, where the crystal conducts best. That polarisation's ε₁ first rises through zero at 0.86 eV, but with an ε₂ of 27 that is too damped to count as a plasmon. The lowest zero that is sharp, or has little loss, is the plasmon at 10.87 eV.", "For light polarised along c, the ε₂ of the transitions between bands is already over 1 at 0.3 eV, the lowest energy that is looked at, so no onset is given. A clear window, in which it stays under 1 just above the plasmon, is looked for only where the plasmon lies under 5 eV.", "At 633 nm, by axis, ε is −4.5 + 12i across c and −12 + 14i along c. Depending on the polarisation, it reflects 54% across c and 69% along c, a contrast of 14 points by the unrounded values.", "The absorption of a small sphere of it in water has no strong, clear peak between 0.5 and 5 eV, but rises to 76 μm² per μm³ by 5 eV. The sphere's plasmon needs ε₁ near −3.5 and a small ε₂.", "From 3.41 eV to 4.23 eV, ε₁ is negative for one polarisation and positive for another, and that is the widest of several such stretches. But to count as hyperbolic it has to be larger in size than ε₂ in both, and no such range is 0.05 eV wide. Within that stretch it comes nearest at 3.56 eV, where ε is 1.2 + 6.6i across c and −4.3 + 7.1i along c.", "The remaining notes are on the crystal's structure and ground state.", "Another structure of this formula, one built by analogy with a form of LaEuCu₂, in space group P2_1/m, lies 51 meV per atom below the crystal."]}, "run_times": {"this_property": ["r²SCAN single point with independent-particle optics (8 atoms, 405 k-points, 147 bands, k·p interpolation between the k-points): 2.3 min on 4 vCPUs (Intel Xeon)."]}}